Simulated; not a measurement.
{"formula": "K2RuCl6", "space_group": "C2/m", "property": "a calculation that gave no result", "of": {"calculation": "small strains"}, "method": {"name": "small strains, for the crystal as relaxed in r²SCAN+rVV10", "program": "The DFT code for the ground state"}, "notes": ["The remaining notes are on the crystal's structure and ground state.", "Without a U, the gap in r²SCAN+rVV10 of a compound with moments on an open d shell can be several times too narrow.", "r²SCAN+rVV10 can choose the wrong magnetic order, or give one to a crystal that really has none."], "caution": "The crystal's structure or ground state is in some doubt; see the notes after the results.", "structure": {"cell": {"a": 11.552, "b": 6.974, "c": 11.492, "beta": 104.25}, "sites": [["K", "4i", 0.1192, 0, 0.3707], ["K", "4i", 0.3785, 0, 0.1277], ["Ru", "4i", 0.2512, 0, 0.7492], ["Cl", "4i", 0.1099, 0, 0.8598], ["Cl", "4i", 0.3929, 0, 0.6398], ["Cl", "8j", 0.1411, 0.2623, 0.1239], ["Cl", "8j", 0.1429, 0.2375, 0.623]], "relaxed_in": "r²SCAN+rVV10", "starting_structure": "a calculated one from the Materials Project"}, "ground_state": {"method": "r²SCAN+rVV10", "program": "dft", "energy_above_hull_meV_per_atom": 0, "magnetic_order": "antiferromagnetic"}, "notes_on_the_results": {"notes": ["A strained cell's electrons did not reach self-consistency.", "The remaining notes are on the crystal's structure and ground state.", "The crystal's relaxation began in space group Fm-3m with 9 atoms in the primitive cell, and didn't keep that symmetry.", "The ground state leaves out spin–orbit coupling, which is strong on Ru, and can change or remove the moments, and with them the order and any gap."]}, "run_times": {"this_calculation": ["r²SCAN+rVV10 relaxation in a fixed cell for the elastic constants, 5 runs (36 atoms, 196 k-points, spin-polarised): from 12 min (4 steps) to 3.6 h (20 steps) on 16 vCPUs (AMD EPYC), summing to 4.9 h.", "r²SCAN+rVV10 relaxation in a fixed cell for the elastic constants, with its SCF unconverged, 4 runs (36 atoms, 196 k-points, spin-polarised): 29 to 72 min each on 16 vCPUs, summing to 3.4 h.", "Together these used 134 vCPU-hours."]}}